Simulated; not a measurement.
{"formula": "BaMgNiF6", "space_group": "P-31c", "property": "effective masses", "method": {"name": "r²SCAN+U without spin–orbit coupling or phonons, as the bare bands' conductivity masses, averaged over each edge's carriers at 300 K", "program": "The DFT code and BoltzTraP2 26.3.1"}, "notes": ["A carrier's mass is the harmonic mean over directions.", "The distance to the next band is the least at one k-point, among the states within 0.1 eV of the edge.", "A density-of-states mass is that of one band with both spins which would hold as many carriers.", "The moments are held in their order, which a real crystal may have lost at 300 K. Another order, even of nearly the same energy, can halve or double a heavy mass.", "Values are capped at 50 mₑ. A heavier mass is only rough, and the interpolation's noise can make it far too light.", "These masses can depend strongly on the U, and with the same U two codes differed by a quarter in one of our tests. Real carriers in such a crystal may hop as small polarons, which are left out.", "Coordinates of k are in the reciprocal axes of the conventional cell.", "The remaining notes are on the crystal's structure and ground state.", "In our tests on five chlorides and bromides, the gap in r²SCAN with a U was up to 1.5 eV too narrow. We have tested no fluoride, whose gap may be several eV too narrow.", "r²SCAN+U can choose the wrong magnetic order, or give one to a crystal that really has none."], "caution": "Some of these results are doubtful; see the notes after them.", "structure": {"cell": {"a": 5.296, "c": 11.162}, "sites": [["Ba", "2b", 0, 0, 0], ["Mg", "2c", "1/3", "2/3", 0.25], ["Ni", "2d", "2/3", "1/3", 0.25], ["F", "12i", 0.0032, 0.3791, 0.1502]], "relaxed_in": "r²SCAN+U (U = 2.4 eV on Ni)", "starting_structure": "a calculated one from the Alexandria database"}, "values": {"electron_mass_mₑ": 32, "electron_masses_by_direction_mₑ": {"in the ab plane": 26, "along c": "over 50"}, "electron_density_of_states_mass_mₑ": 22, "effective_density_of_conduction_states_at_300_K_per_cm3": 2.5e+21, "conduction_bottom_at": "near k = (0.26, 0.26, 0.36)", "distance_to_the_next_conduction_band_of_its_spin_eV": 0.0, "distance_to_the_conduction_bottom_of_the_other_spin_eV": 0.49, "hole_mass_mₑ": "over 50", "hole_masses_by_direction_mₑ": {"in the ab plane": "over 50", "along c": "over 50"}, "hole_density_of_states_mass_mₑ": 28, "effective_density_of_valence_states_at_300_K_per_cm3": 3.6e+21, "valence_top_at": "M", "distance_to_the_next_valence_band_of_its_spin_eV": 0.0, "distance_to_the_valence_top_of_the_other_spin_eV": 0.12}, "ground_state": {"method": "r²SCAN+U", "program": "dft", "energy_above_hull_meV_per_atom": 28, "magnetic_order": "ferromagnetic", "kind_of_order_is_decided_in_this_method": false}, "notes_on_the_results": {"notes": ["The conduction band comes within 0.02 eV of its bottom at M too.", "Electrons, whose edge lies at a point near k = (0.26, 0.26, 0.36): 26.1 mₑ in the ab plane and 64 along c, with a harmonic mean of 32.4. Their band comes within 0.02 eV of that edge at M, where the gap counts as direct. Their density-of-states mass, that of one band with both spins which would hold as many carriers as all their valleys do, is 21.6 mₑ. At the edge's own wavevector, the next band of its spin lies 0.04 eV higher. Among the states within 0.1 eV of the edge, that vertical distance falls to zero. The other spin's edge lies about 0.49 eV higher.", "Holes, whose edge lies at M: 64 mₑ in the ab plane and 50.0 along c, with a harmonic mean of 59. Their density-of-states mass, that of one band with both spins which would hold as many carriers as all their valleys do, is 27.5 mₑ. At the edge's own wavevector, the next band of its spin lies 0.01 eV lower. Among the states within 0.1 eV of the edge, that vertical distance falls to zero. The other spin's edge lies about 0.12 eV lower.", "The interpolation failed our checks on a uniform k-mesh of 256 points, so these masses are from one of 600, with any finer points near the band edges.", "The remaining notes are on the crystal's structure and ground state.", "The magnetic order is undecided, since the lowest states are too close to rank with confidence."], "on_the_method": {"known_error": "We have no test on magnets or on bands as narrow as its electrons' and holes', whose masses depend strongly on the functional and the U, and whose real carriers often hop as small polarons."}}, "run_times": {"this_property": ["r²SCAN+U single point with band energies, 11 runs (18 atoms, 196 k-points, spin-polarised): from 12 s (bands at 1 k-point) to 70 s (bands at 320 k-points) on 16 vCPUs (AMD EPYC), summing to 6.6 min.", "BoltzTraP2, band interpolation and Boltzmann transport, 2 runs (18 atoms, 15 bands): 6 s (47 irreducible k-points) and 11 s (401 irreducible k-points) on 4 vCPUs (AMD EPYC).", "Together these used 1.8 vCPU-hours."]}}